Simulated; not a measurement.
{"formula": "K(UO2)2(C2O4)2(OH)·2H2O", "space_group": "P2_1/m", "property": "spin–orbit splittings at the band edges", "method": {"name": "r²SCAN with spin–orbit coupling", "program": "dft", "known_error": "In our tests on 11 semiconductors with no atom heavier than tellurium, r²SCAN's split-off energies were typically 5% under the measured ones (in Carrier and Wei, arXiv:cond-mat/0403409), while its gaps are usually too narrow, and its spin splittings have had only one test against measurement (Sakano et al., arXiv:1205.3005)."}, "notes": ["The bands, and so the gap, were made self-consistent with spin–orbit coupling, with no atom moved.", "The crystal has an inversion, which with time reversal keeps every level twofold, so no band's spins are split.", "Coordinates of k are in the reciprocal axes of the conventional cell.", "The remaining notes are on the crystal's structure and ground state.", "In our tests on UO₂, CeO₂ and CeF₃, the gap in r²SCAN+U was about 1 to 3 eV too narrow (against the measured gaps in Chen and Kaltsoyannis, J. Phys. Chem. C 126, 11426, 2022; Lukens et al., Chemical Science, 2023; and Itoh et al., Journal of Luminescence, 2009).", "With spin–orbit coupling a gap in r²SCAN+U is usually too narrow, so it needn't be nearer the real one than the gap without."], "caution": "The crystal's structure or ground state is in some doubt; see the notes after the results.", "structure": {"cell": {"a": 5.739, "b": 13.69, "c": 9.312, "beta": 98.7}, "sites": [["K", "2e", 0.1894, 0.25, 0.0772], ["U", "4f", 0.2939, 0.591, 0.2681], ["H", "2e", 0.4884, 0.25, 0.5825], ["H", "4f", 0.2211, 0.1938, 0.3944], ["H", "4f", 0.2192, 0.6952, 0.7005], ["C", "4f", 0.011, 0.5484, 0.541], ["C", "4f", 0.4546, 0.0506, 0.0168], ["O", "2e", 0.3247, 0.25, 0.4071], ["O", "2e", 0.6063, 0.25, 0.672], ["O", "2e", 0.7971, 0.25, 0.2364], ["O", "4f", 0.0299, 0.628, 0.1565], ["O", "4f", 0.0845, 0.0537, 0.3466], ["O", "4f", 0.1217, 0.6156, 0.4897], ["O", "4f", 0.3388, 0.0561, 0.1202], ["O", "4f", 0.4364, 0.056, 0.626], ["O", "4f", 0.4965, 0.6197, 0.0618]], "relaxed_in": "r²SCAN+U (U = 1 eV on uranium)", "starting_structure": "a calculated one from the Materials Project"}, "values": {"r²SCAN_gap_without_the_coupling_eV": 2.52, "r²SCAN_gap_with_the_coupling_eV": 2.23, "valence_top_at": "Γ", "conduction_bottom_at": "zone-boundary point k = (0.5, 0, −0.5)", "valence_spin_splitting_meV": 0, "valence_spin_splitting_coefficient_α_eV_Å": 0, "conduction_spin_splitting_meV": 0, "conduction_spin_splitting_coefficient_α_eV_Å": 0}, "ground_state": {"method": "r²SCAN+U", "program": "dft", "energy_above_hull_meV_per_atom": 65, "magnetic_order": "none"}, "notes_on_the_results": {"notes": ["Without the coupling, neither edge is a threefold level that lies clear of the other bands, so no split-off energy is given.", "The remaining notes are on the crystal's structure and ground state.", "The ground state's band edges weren't searched for again with spin–orbit coupling, so its gap with that may be too wide."]}, "run_times": {"this_property": ["r²SCAN single point, 2 runs (54 atoms): 14 s (20 k-points) and 21 s (60 k-points) on 16 vCPUs (AMD EPYC).", "r²SCAN single point with band energies, 2 runs (54 atoms, 20 k-points): 21 s (bands at 29 k-points) and 37 s (bands at 73 k-points) on 16 vCPUs (AMD EPYC).", "r²SCAN+SOC single point with band energies (54 atoms, 20 k-points, with a search for the band edges over many further k-points): 57 s on 16 vCPUs (AMD EPYC).", "Together these used 40 vCPU-minutes."]}}